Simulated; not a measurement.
{"formula": "RhCu3", "space_group": "Cmmm", "property": "Bader charges", "method": {"name": "r²SCAN, with Bader's analysis of the density", "program": "our DFT code", "known_error": "In our tests on over 100 crystals, our DFT code's and VASP's mean charges of an element differed by 0.01 e in the median, and by about 0.3 e at most, in perchlorates, where our DFT code's match a calculation with all the electrons."}, "notes": ["A Bader charge is not an oxidation state: in a salt it's usually smaller, and in an alloy it also counts how the atoms share the space.", "Our own script averages the atoms' charges, and gives any maximum of the density on a bond between two like atoms of a non-metal or metalloid to those atoms.", "Electrons between the atoms, as in an electride, count as an atom's unless the density has a maximum there."], "caution": "The crystal's structure or ground state is in some doubt; see the notes after the results.", "structure": {"cell": {"a": 5.234, "b": 7.15, "c": 2.603}, "sites": [["Rh", "2a", 0, 0, 0], ["Cu", "2b", 0.5, 0, 0], ["Cu", "4f", 0.25, 0.25, 0.5]], "relaxed_in": "r²SCAN", "starting_structure": "a calculated one from the Alexandria database"}, "values": {"mean_charges_e": {"Rh": -0.34, "Cu": 0.11}, "mean_basin_volumes_Å3": {"Rh": 15.1, "Cu": 11.2}}, "ground_state": {"method": "r²SCAN", "program": "our DFT code", "energy_above_hull_meV_per_atom": 31, "magnetic_order": "antiferromagnetic", "kind_of_order_is_decided_in_this_method": false}, "notes_on_the_results": {"notes": ["The remaining notes are on the crystal's structure and ground state.", "Another structure of this formula, one from Alexandria in space group Pnma, lies 21 meV per atom below the crystal.", "The magnetic order is undecided, since the lowest states are too close to rank with confidence. Only some starts reach its moments, and DFT often gives such a metal moments that the real one lacks, so this one's may not be real."]}, "run_times": {"this_property": ["Our DFT code, r²SCAN single point with Bader charges (8 atoms, 2,280 k-points, spin-polarised): 44 s on 16 vCPUs (AMD EPYC)."]}}